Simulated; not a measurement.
{"material": "I4/mcm Ni₂B(101) on I4₁/amd YSi₂(001)", "family": "joints between two conductors", "design": {"substrate": "YSi2", "film": "Ni2B", "fit": 1}, "method": "One abrupt interface between two stoichiometric slabs in vacuum, at 0 K, with the film strained to the substrate. Indices are on the axes of each space group's standard setting. Each crystal was relaxed beforehand in r²SCAN+rVV10 in VASP. The learned potential PET-MAD ranked its faces and endings, and with D3 chose the arrangement, and but for magnetic metals and some other magnets set the film's thinning and inner displacements and each slab's far face, which DFT holds as they are. r²SCAN+rVV10 in our DFT code (PAW, 480 eV, dipole correction) relaxed up to 6 Å on each side of the interface, and the same atoms of each slab alone, for up to three pairs of endings. The values are those of the pair with the highest work of separation less the cost of its two cuts, which is the potential's less what the bare slabs gain in DFT.", "check_against_measurements": {"summary": "The works were compared with published values for 30 pairs. The 6 pairs of solid elements, whose values rest on estimated surface energies, were 0.27 J/m² off (root mean square), but the 24 of a metal on a carbide, nitride or boride, mostly measured as liquid drops and then raised by 28% (the median by which the solid metals' calculated surface energies exceed their liquids' measured surface tensions), were 1.3 J/m² too high on average, and their differences hardly beat predicting none (1.15 against 1.26 J/m²). The work functions of 41 faces, nearly all of elements, were 0.31 eV off, and 0.11 eV too low on average. Works between other compounds, and the distance, are unchecked. About a fifth of the library was added after this comparison: most of its magnets, ordered alloys and semimetals, every crystal of over 24 atoms, and those with Pr, Nd or a noble gas.", "properties": {"work of separation": {"bar": "missed, with an error in a change of 1.18 J/m², against a bar of 0.45 and 1.44 for predicting no change", "least_change_taken_as_resolved": "1.45 J/m²"}, "contact potential": {"bar": "missed, with an error in a change of 0.41 eV, against a bar of 0.30 and 0.82 for predicting no change", "least_change_taken_as_resolved": "0.45 eV"}}}, "warnings": ["Nothing tests how far the two crystals would react in time, or whether this interface could be grown. Other faces, endings or oxygen contents can give very different values."], "caution": "Some of these results are doubtful; see the notes after them.", "substrate": {"formula": "YSi2", "space_group": "I4_1/amd", "lattice_lengths_A": [3.953, 3.953, 14.593], "face": "(001)", "cells_in_the_ending": 1, "outer_planes_before_relaxing": "Si, Y at 1.2 Å, Si at 2.4 Å", "on_the_relaxed_bare_face": "each element's outermost atom lies at a depth of 0.0 Å for Si and 1.1 Å for Y", "bare_work_function_eV": 4.52}, "film": {"formula": "Ni2B", "space_group": "I4/mcm", "lattice_lengths_A": [4.922, 4.922, 4.195], "face": "(101)", "cells_in_the_ending": 1, "outer_planes_before_relaxing": "NiB, Ni at 0.5 Å, NiB at 1.7 Å, Ni at 2.1 Å", "on_the_relaxed_bare_face": "each element's outermost atom lies at a depth of 0.0 Å for Ni and 0.3 Å for B", "note": "The lattice lengths are the unstrained crystal's, and the bare levels the strained film's.", "bare_work_function_eV": 5.0}, "fit": "4 cells of Ni₂B(101) on 4 of YSi₂(001), with [1-1-1] along [010], in 62.5 Å² and 132 atoms; the film is strained by +1.1% and −2.9% in the plane and +1.2% along its normal", "values": {"work_of_separation_J_per_m2": 4.44, "shortest_distance_across_A": 2.11, "contact_potential_eV": 0.48}, "standard_errors": {}, "definitions": {"work_of_separation_J_per_m2": "The energy to part the interface into two relaxed slabs, with the film still strained.", "shortest_distance_across_A": "The shortest distance between an atom of the substrate and one of the film.", "contact_potential_eV": "The film's work function less the substrate's, on the bare faces that join."}, "search": ["the learned potential PET-MAD, with D3's dispersion, relaxed 32 placings, and has a work of separation of 4.41 J/m² for this one", "YSi₂ ends, before relaxing and in one cell of its face, in Si, Y at 1.2 Å, Si at 2.4 Å", "Ni₂B ends, before relaxing and in one cell of its face, in NiB, Ni at 0.5 Å, NiB at 1.7 Å, Ni at 2.1 Å"], "other_endings": [], "bonding": "shortest distance across 2.11 Å (B–Si, the film's atom first); contacts within 1.17 times their covalent radii and 0.7 Å of both atoms' shortest: B–Si 4.8 per nm² at 2.11–2.23 Å, Ni–Si 32.0 per nm² at 2.23–2.55 Å, Ni–Y 3.2 per nm² at 2.84–2.85 Å, B–Y 3.2 per nm² at 2.91–2.92 Å", "structure": {"cell_A": [[3.953, 0.0, 0.0], [0.0, 15.811, 0.0], [0.0, 0.0, 38.4]], "symbols": "Si Y Si Si Y Si Si Y Si Si Y Si Si Y Si Si Y Si Si Y Si Si Y Si Si Y Si Si Y Si Si Y Si Si Y Si Si Y Si Si Y Si Si Y Si Si Y Si Ni B Ni Ni B Ni Ni B Ni Ni B Ni Ni B Ni Ni B Ni Ni B Ni Ni B Ni Ni B Ni Ni B Ni Ni B Ni Ni B Ni Ni B Ni Ni B Ni Ni B Ni Ni B Ni Ni B Ni Ni B Ni Ni B Ni Ni B Ni Ni B Ni Ni B Ni Ni B Ni Ni B Ni Ni B Ni Ni B Ni Ni B Ni Ni B Ni", "substrate_atoms": 48, "positions_from_the_learned_potential_A": [[1.98, 15.8, 7.02], [0.0, 1.97, 8.11], [1.98, 15.81, 9.31], [1.98, 1.97, 10.55], [3.95, 15.81, 11.75], [1.98, 1.98, 12.86], [0.0, 1.98, 14.12], [2.02, 0.02, 15.29], [0.06, 1.97, 16.5], [0.14, 0.01, 17.83], [2.11, 2.01, 18.81], [3.82, 3.97, 20.25], [1.98, 3.95, 7.02], [0.0, 5.93, 8.11], [1.98, 3.95, 9.31], [1.98, 5.93, 10.55], [3.95, 3.95, 11.75], [1.98, 5.93, 12.86], [0.0, 5.93, 14.12], [1.98, 3.95, 15.29], [3.89, 5.94, 16.47], [0.0, 3.96, 17.77], [1.85, 5.91, 18.79], [2.95, 7.96, 20.41], [1.98, 7.9, 7.02], [0.0, 9.88, 8.11], [1.98, 7.9, 9.31], [1.98, 9.88, 10.55], [3.95, 7.9, 11.75], [1.98, 9.88, 12.86], [0.0, 9.88, 14.12], [1.94, 7.89, 15.26], [3.88, 9.85, 16.42], [3.82, 7.89, 17.79], [1.83, 9.86, 18.57], [1.72, 11.88, 20.55], [1.98, 11.85, 7.02], [0.0, 13.83, 8.11], [1.98, 11.85, 9.31], [1.98, 13.83, 10.55], [3.95, 11.86, 11.75], [1.98, 13.83, 12.86], [0.0, 13.83, 14.12], [1.97, 11.86, 15.25], [0.08, 13.85, 16.43], [0.01, 11.85, 17.67], [2.12, 13.84, 18.57], [0.62, 15.77, 20.32], [3.95, 15.16, 31.38], [3.92, 1.47, 31.14], [1.97, 1.01, 30.97], [0.92, 2.85, 29.89], [2.88, 2.3, 29.63], [3.87, 0.48, 29.32], [1.86, 1.07, 28.23], [2.84, 15.04, 28.0], [3.82, 2.66, 27.73], [3.79, 0.57, 26.64], [1.8, 0.05, 26.37], [1.79, 2.17, 26.13], [3.74, 2.79, 24.99], [0.75, 0.94, 24.76], [2.72, 0.43, 24.5], [1.66, 2.27, 23.4], [3.61, 1.76, 23.11], [0.67, 15.78, 22.87], [2.63, 0.46, 21.41], [2.62, 2.52, 21.64], [0.62, 2.04, 21.21], [0.99, 11.21, 31.38], [0.96, 13.33, 31.14], [2.95, 12.87, 30.97], [1.91, 14.71, 29.89], [3.87, 14.15, 29.63], [0.91, 12.34, 29.32], [2.85, 12.93, 28.23], [3.82, 11.08, 28.0], [0.86, 14.52, 27.73], [0.82, 12.43, 26.64], [2.79, 11.91, 26.37], [2.78, 14.02, 26.13], [0.77, 14.65, 25.02], [1.74, 12.78, 24.8], [3.73, 12.26, 24.52], [2.66, 14.13, 23.49], [0.66, 13.63, 23.18], [1.73, 11.79, 22.96], [3.7, 12.38, 21.67], [3.57, 14.42, 21.7], [1.61, 13.96, 21.34], [1.97, 7.25, 31.38], [1.94, 9.38, 31.14], [3.94, 8.91, 30.97], [2.89, 10.76, 29.89], [0.91, 10.2, 29.63], [1.89, 8.38, 29.32], [3.84, 8.97, 28.23], [0.86, 7.13, 28.0], [1.85, 10.57, 27.73], [1.81, 8.48, 26.64], [3.78, 7.96, 26.37], [3.77, 10.07, 26.13], [1.77, 10.66, 25.04], [2.76, 8.81, 24.77], [0.8, 8.27, 24.5], [3.72, 10.16, 23.5], [1.73, 9.63, 23.17], [2.8, 7.82, 22.88], [0.89, 8.4, 21.55], [0.74, 10.45, 21.74], [2.78, 10.0, 21.31], [2.96, 3.3, 31.38], [2.93, 5.43, 31.14], [0.98, 4.96, 30.97], [3.88, 6.8, 29.89], [1.89, 6.25, 29.63], [2.88, 4.43, 29.32], [0.88, 5.02, 28.23], [1.85, 3.18, 28.0], [2.83, 6.61, 27.73], [2.8, 4.53, 26.64], [0.82, 4.0, 26.37], [0.8, 6.12, 26.13], [2.77, 6.7, 25.01], [3.74, 4.88, 24.72], [1.77, 4.34, 24.49], [0.76, 6.2, 23.41], [2.72, 5.68, 23.1], [3.71, 3.88, 22.82], [1.8, 4.4, 21.36], [1.78, 6.48, 21.65], [3.77, 6.01, 21.19]], "relaxed_positions_A": [[1.98, 15.8, 7.02], [0.0, 1.97, 8.11], [1.98, 15.81, 9.31], [1.98, 1.97, 10.55], [3.95, 15.81, 11.75], [1.98, 1.98, 12.86], [0.0, 1.98, 14.12], [2.01, 0.04, 15.32], [0.06, 1.96, 16.55], [0.12, 0.03, 17.91], [2.11, 2.02, 18.86], [3.8, 3.95, 20.35], [1.98, 3.95, 7.02], [0.0, 5.93, 8.11], [1.98, 3.95, 9.31], [1.98, 5.93, 10.55], [3.95, 3.95, 11.75], [1.98, 5.93, 12.86], [0.0, 5.93, 14.12], [1.98, 3.95, 15.33], [3.88, 5.93, 16.52], [0.01, 3.95, 17.82], [1.86, 5.9, 18.83], [2.91, 7.96, 20.48], [1.98, 7.9, 7.02], [0.0, 9.88, 8.11], [1.98, 7.9, 9.31], [1.98, 9.88, 10.55], [3.95, 7.9, 11.75], [1.98, 9.88, 12.86], [0.0, 9.88, 14.12], [1.94, 7.88, 15.3], [3.88, 9.84, 16.45], [3.83, 7.88, 17.84], [1.85, 9.87, 18.6], [1.75, 11.86, 20.61], [1.98, 11.85, 7.02], [0.0, 13.83, 8.11], [1.98, 11.85, 9.31], [1.98, 13.83, 10.55], [3.95, 11.86, 11.75], [1.98, 13.83, 12.86], [0.0, 13.83, 14.12], [1.96, 11.86, 15.26], [0.05, 13.89, 16.46], [-0.02, 11.85, 17.67], [2.06, 13.83, 18.59], [0.64, 15.75, 20.41], [3.97, 15.17, 31.46], [3.94, 1.48, 31.22], [1.98, 1.01, 31.05], [0.93, 2.86, 29.96], [2.9, 2.3, 29.71], [3.89, 0.49, 29.4], [1.88, 1.08, 28.3], [2.85, 15.04, 28.07], [3.84, 2.67, 27.8], [3.8, 0.58, 26.72], [1.82, 0.06, 26.45], [1.81, 2.17, 26.2], [3.75, 2.78, 25.07], [0.77, 0.93, 24.84], [2.74, 0.42, 24.57], [1.69, 2.27, 23.48], [3.64, 1.75, 23.19], [0.69, 15.76, 22.95], [2.65, 0.45, 21.5], [2.63, 2.51, 21.69], [0.64, 2.03, 21.29], [1.0, 11.21, 31.46], [0.97, 13.34, 31.22], [2.97, 12.87, 31.05], [1.92, 14.72, 29.96], [3.89, 14.16, 29.71], [0.92, 12.34, 29.4], [2.87, 12.93, 28.3], [3.84, 11.09, 28.07], [0.87, 14.53, 27.8], [0.84, 12.44, 26.72], [2.81, 11.92, 26.45], [2.8, 14.03, 26.2], [0.78, 14.65, 25.09], [1.76, 12.77, 24.88], [3.74, 12.26, 24.59], [2.68, 14.13, 23.56], [0.68, 13.62, 23.26], [1.74, 11.78, 23.02], [3.71, 12.36, 21.73], [3.59, 14.4, 21.76], [1.64, 13.94, 21.41], [1.99, 7.26, 31.46], [1.96, 9.39, 31.22], [3.96, 8.92, 31.05], [2.91, 10.76, 29.96], [0.92, 10.21, 29.71], [1.91, 8.39, 29.4], [3.86, 8.98, 28.3], [0.88, 7.14, 28.07], [1.86, 10.57, 27.8], [1.83, 8.49, 26.72], [3.8, 7.96, 26.45], [3.78, 10.08, 26.2], [1.79, 10.65, 25.11], [2.78, 8.8, 24.85], [0.81, 8.26, 24.57], [3.73, 10.15, 23.57], [1.74, 9.62, 23.24], [2.79, 7.81, 22.95], [0.86, 8.39, 21.61], [0.75, 10.43, 21.79], [2.77, 9.99, 21.39], [2.98, 3.31, 31.46], [2.95, 5.43, 31.22], [0.99, 4.97, 31.05], [3.9, 6.81, 29.96], [1.91, 6.26, 29.71], [2.9, 4.44, 29.4], [0.89, 5.03, 28.3], [1.86, 3.19, 28.07], [2.85, 6.62, 27.8], [2.81, 4.54, 26.72], [0.83, 4.01, 26.45], [0.82, 6.13, 26.2], [2.78, 6.69, 25.07], [3.76, 4.86, 24.82], [1.79, 4.34, 24.56], [0.77, 6.19, 23.47], [2.72, 5.67, 23.17], [3.72, 3.87, 22.89], [1.79, 4.4, 21.45], [1.77, 6.47, 21.69], [3.77, 6.01, 21.26]], "largest_force_eV_per_A": 0.025}, "notes_on_the_results": {"warnings": ["The joined cell has rearranged, moving an atom of Si in YSi₂ by 1.8 Å, and another search could end elsewhere.", "The crystals have begun to react or mix, and the values include that. These atoms have lost at least half of their shortest bonds to their own crystal, and are bonded to the other: 1 Si of YSi₂ (from Si to B)."]}, "run_times": ["structure search with the learned potential PET-MAD and D3 (132 atoms): 189 s on 16 vCPUs (AMD EPYC).", "r²SCAN+rVV10 relaxation of a slab in our DFT code, 3 runs (48 to 132 atoms): 33 to 315 s each on 16 vCPUs (AMD EPYC, Intel Xeon).", "r²SCAN+rVV10 single point of a slab in our DFT code, 3 runs (48 to 132 atoms): 38 to 382 s each on 16 vCPUs (Intel Xeon)."]}